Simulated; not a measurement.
{"formula": "LaYAgAu", "space_group": "F-43m", "property": "orbital make-up of the electronic states", "method": {"name": "r²SCAN, with Löwdin's projections of the states", "program": "our DFT code", "known_error": "In our tests on 61 crystals, our DFT code and VASP agreed within 0.05 eV on a centre and 1 point on a share nine times in ten, but another choice of orbitals often changes a share by 10 to 60% of itself, and typically moves a centre by 0.1 eV, or by 0.3 for an early metal's d and 0.7 for a metal's p."}, "notes": ["Our DFT code projects the states on free atoms' orbitals, made orthogonal by Löwdin's method, and our own script averages over energy, so counts and shares are approximate.", "A shell's centre is the mean energy of the middle 80% of its filled states, over all its element's atoms, and its marks are the means around their 10% and 90% points. Its count includes its share of the bonds, so a formally empty shell has one too.", "Energies are from the Fermi level, and states are counted down to −12 eV, or −17 for La 5d and Y 4d. A shell may have gaps between its marks, so its centre is a mean and needn't be a level. Weight in a distant band can pull a mark far out, and the centre too.", "Densities of states are of both spins, and are converged to about 5%, except beside narrow peaks and in dips. Those at the Fermi level are averaged over about 0.1 eV, so beside a steep edge they take in its tail.", "The rest of the states lies in shells that aren't named, such as most elements' outer s, or in no orbital, as between the atoms. Most metals' empty p shells aren't projected on, so their neighbours' counts and shares take in part of that weight.", "The d shells of La and Y are wide enough to take in part of the neighbours' states, so their weight in the filled states and at the Fermi level can be too high.", "The f shell of La is empty in the free atom, so its count is mixed in from other states, and its weight in the filled states and at the Fermi level depends much on the projection.", "These states are calculated without spin–orbit coupling, which would split Au 5d."], "values": {"filled_shells": {"La 5d": {"electrons_per_atom": 2.5, "centre_eV": -2.22, "lower_mark_eV": -5.4, "upper_mark_eV": -0.3}, "La 4f": {"electrons_per_atom": 0.2, "centre_eV": -2.03, "lower_mark_eV": -5.2, "upper_mark_eV": -0.2}, "Y 4d": {"electrons_per_atom": 1.9, "centre_eV": -2.13, "lower_mark_eV": -5.3, "upper_mark_eV": -0.2}, "Ag 4d": {"electrons_per_atom": 9.7, "centre_eV": -5.24, "lower_mark_eV": -5.6, "upper_mark_eV": -4.6}, "Au 5d": {"electrons_per_atom": 9.6, "centre_eV": -4.88, "lower_mark_eV": -5.4, "upper_mark_eV": -4.3}}, "states_at_the_fermi_level_per_eV_per_atom": 0.61, "mean_states_per_eV_per_atom_in_ranges_from_the_fermi_level": {"−1.5 to 0 eV": 0.6, "−0.3 to 0 eV": 0.62, "0 to 0.3 eV": 0.74, "0 to 1.5 eV": 1.13}, "shares_at_the_fermi_level_percent": {"La 5d": 34, "Y 4d": 31, "La 4f": 4, "Au 5d": 4, "Ag 4d": 2, "the rest": 24}, "states_at_the_fermi_level_per_eV_per_atom_of_its_element": {"La 5d": 0.84, "La 4f": 0.1, "Y 4d": 0.77, "Ag 4d": 0.052, "Au 5d": 0.089}}, "structure": {"cell": {"a": 7.407}, "sites": [["La", "4a", 0, 0, 0], ["Y", "4b", 0.5, 0.5, 0.5], ["Ag", "4c", 0.25, 0.25, 0.25], ["Au", "4d", 0.75, 0.75, 0.75]], "relaxed_in": "r²SCAN", "starting_structure": "a calculated one from the Open Quantum Materials Database"}, "ground_state": {"method": "r²SCAN", "program": "our DFT code", "energy_above_hull_meV_per_atom": 51, "magnetic_order": "none"}, "notes_on_the_results": {"notes": ["Within 1.5 eV of the Fermi level the density of states, per eV and atom and averaged over about 0.1 eV, is highest (1.90) at the upper end of that range. Within 1.5 eV of the Fermi level it is lowest (0.30) at +0.95 eV."]}, "run_times": {"this_property": ["Our DFT code, r²SCAN single point with density of states (4 atoms, 8×8×8 k-mesh, 15×15×15 k-mesh for the density of states): 30 s on 4 vCPUs (Intel Xeon)."]}}